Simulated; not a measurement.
{"property": "binding energies and charge levels of a defect pair", "host": "wurtzite GaN", "formula": "GaN", "space_group": "P6_3mc", "defect": "F on a site of N next to O on a site of N", "symbol": "F_N–O_N", "method": "The defects' values and the gaps are calculated by DFT, and not measured. The main ones are the hybrid HSE06's, with r²SCAN's beside them where those were obtained. The program is the DFT code, a plane-wave PAW code, at 420 eV, with one mean-value k-point in each supercell. In every functional the cell is held at r²SCAN's lattice, and the host's sites and the distances between them are r²SCAN's. At each charge r²SCAN relaxed many starts in the small cell (sites, bonds made or broken, spins and random moves), and the best of those in the main cell. HSE06 then relaxed the best few at the charges that might be stable, with further starts where a carrier might settle on one atom. Charged cells have Kumagai and Oba's correction (Phys. Rev. B 89, 195205), by our own code, with the static permittivity. Band edges are the perfect crystal's in the same functional, a hybrid's from a coarse mesh plus r²SCAN's change to a fine one, and they aren't shifted to the measured gap. As a check of the size, r²SCAN's lowest structures were relaxed again in the large cell. There is no spin–orbit coupling, dispersion term or vibrational energy. Each run's spin is collinear and fixed. Open shells with no net spin were tried only on dangling bonds in a covalent crystal, or where some moments had turned over by themselves. Holes on separate anions were mostly tried only with parallel spins, so their net spin is undecided.", "known_error": "Against 60 measured levels of pairs, most of them in Si and none a deep one in an oxide, this method's HSE06 missed by 0.09 eV on average and by at most 0.42, so close levels or spins may be in the wrong order, and 14 of the 60 came out metastable or at or beyond a band's edge. Against 18 measured binding energies HSE06 missed by 0.21 eV on average and by at most 0.74, nearly always binding too strongly. Other functionals' values weren't checked against measurements. Levels in wide-gap oxides and nitrides are probably less sure, since they move with the share of exact exchange. The large cell moved about 95% of r²SCAN's levels and bindings by 0.09 eV or less, though it tends to move a layered host's further. Searching 61 defects again, with three times the random moves, found a lower state in HSE06 for 5 of them, by 0.2 to 0.5 eV, and at 7 of 183 stable charges.", "definitions": "The two parts are nearest neighbours of their kinds of site, and an interstitial lies beside its partner or on an atom beside it. A binding energy is the separate parts' energy less the pair's, so it's positive where they attract. At a fixed charge the parts share it in the cheapest way that their counted states allow, which may leave a hole (h⁺) or an electron (e⁻) to the crystal. At a given Fermi level each has its own stable charge, and electrons come and go at that level. A neutral defect is the lowest of its neutral state and its charged ones with their carriers given to the crystal, at the band's edge or self-trapped. Each charge has the lowest sites, shape and spin that were found for it, so a level may join states on unlike sites. Levels are thermodynamic. Stable charges, structures and unlabelled values are HSE06's. A level at or just beyond an edge is of a localised state, and may lie inside the real gap, above all where HSE06's is too narrow. Another functional's values are for the same charges, from its own valence band, and may lie outside its own gap. They're left out where no such state was obtained in it, or its lowest isn't counted. A state isn't counted if a carrier has over 30% of its weight spread on the far half of the atoms, so shallow, hydrogen-like levels are missing, and such a donor or acceptor shows as charged across the gap. Nor is one in which the host breaks down at an extreme charge, by joining its anions with more holes than the parts bring or by further atoms leaving their sites, though most that have a milder charge's shape do count, as do most pairs with v_O at +2. Such states weren't searched in full. A state's energy is its cell's less the perfect cell's, with its electrons exchanged at the valence band's top and no reservoir for its atoms. Its nearest atoms are in Å from its middle. An atom's moment is the spin in its share of the cell, which can be a neighbour's dangling bond's. A small v is a vacancy.", "notes_with_values_in_HSE06_unless_they_name_another_method": [], "band_gap_eV": {"HSE06": 3.2, "r2SCAN": 2.35}, "binding_energies": {"at_fixed_charge": [{"reaction": "F_N(+2) + O_N(+1) → F_N–O_N(+3)", "binding_eV": {"HSE06": -0.88, "r2SCAN": -0.88, "r2SCAN_in_the_large_cell": -0.87}}, {"reaction": "F_N(0) + O_N(+1) → F_N–O_N(+1)", "binding_eV": {"HSE06": 0.41, "r2SCAN": 0.41, "r2SCAN_in_the_large_cell": 0.41}}], "by_fermi_level_in_HSE06": [{"fermi_level": "the valence band's top", "reaction": "F_N(+2) + O_N(+1) → F_N–O_N(+3)", "binding_eV": {"HSE06": -0.88}}, {"fermi_level": "mid-gap", "reaction": "F_N(+2) + O_N(+1) → F_N–O_N(+3)", "binding_eV": {"HSE06": -0.88}}, {"fermi_level": "the conduction band's bottom", "reaction": "F_N(0) + O_N(+1) → F_N–O_N(+1)", "binding_eV": {"HSE06": 0.41}}], "between_neutral_defects_in_HSE06": {"binding_eV": {"HSE06": 0.41}, "with_their_carriers_in_the_crystal": ["F_N–O_N(+1)", "O_N(+1)"]}, "further_apart_in_r2SCAN": {"charge": 3, "about": "Some pairings beyond nearest neighbours, on the nearest pair's kinds of site, each relaxed once at its spin, with no search. A negative energy means that it's bound more strongly.", "pairings": [{"sites_apart_Å": 4.5, "energy_above_the_nearest_pair_eV": {"r2SCAN": -0.3}}, {"sites_apart_Å": 4.5, "energy_above_the_nearest_pair_eV": {"r2SCAN": -0.29}}, {"sites_apart_Å": 4.5, "energy_above_the_nearest_pair_eV": {"r2SCAN": -0.28}}]}}, "stable_charges_in_HSE06": [3, 1], "charge_transition_levels": [{"transition": "(+3/+1)", "above_valence_band_eV": {"HSE06": 2.04, "r2SCAN": 1.45, "r2SCAN_in_the_large_cell": 1.45}, "below_conduction_band_in_HSE06_eV": 1.16}], "levels_of_metastable_charges_between": [{"transition": "(+3/+2)", "above_valence_band_eV": {"HSE06": 2.21, "r2SCAN": 1.6}, "below_conduction_band_in_HSE06_eV": 0.99}, {"transition": "(+2/+1)", "above_valence_band_eV": {"HSE06": 1.87, "r2SCAN": 1.3}, "below_conduction_band_in_HSE06_eV": 1.33}], "parts_alone": {"F_N": {"stable_charges_in_HSE06": [2, 0], "charge_transition_levels": [{"transition": "(+2/0)", "above_valence_band_eV": {"HSE06": 2.68, "r2SCAN": 2.09, "r2SCAN_in_the_large_cell": 2.09}, "below_conduction_band_in_HSE06_eV": 0.51}], "levels_of_metastable_charges_between": [{"transition": "(+2/+1)", "above_valence_band_eV": {"HSE06": 2.89, "r2SCAN": 2.27, "r2SCAN_in_the_large_cell": 2.28}, "below_conduction_band_in_HSE06_eV": 0.31}, {"transition": "(+1/0)", "above_valence_band_eV": {"HSE06": 2.48, "r2SCAN": 1.91, "r2SCAN_in_the_large_cell": 1.91}, "below_conduction_band_in_HSE06_eV": 0.72}]}, "O_N": {"stable_charges_in_HSE06": [1], "charge_transition_levels": []}}, "states": [{"method": "HSE06", "charge": 3, "stable_for_fermi_levels_eV": [0.0, 2.04], "net_spin_μB": 0, "structure": "One F lies on a 4-fold site of N, with 4 Ga at 2.07 to 2.33 Å. One O lies on a 4-fold site of N, with 4 Ga at 1.92 to 2.09 Å. Those two atoms are 3.06 Å apart.", "energy_eV": {"HSE06": -610.157}, "of_which_Kumagai_Oba_correction_eV": 1.414, "nearest_atoms": ["F 1.53 0.00 0.02", "O -1.53 0.00 -0.02", "Ga -0.10 1.05 0.71", "Ga -1.56 -1.93 0.66", "Ga -1.56 -0.01 -2.08", "Ga -3.25 0.97 0.66", "Ga 1.64 -2.10 0.71", "Ga 3.47 1.06 0.72", "Ga 1.64 -0.01 -2.31"]}, {"method": "HSE06", "charge": 2, "stable_for_fermi_levels_eV": null, "net_spin_μB": 1, "structure": "One F lies 0.56 Å from a 4-fold site of N, with 4 Ga at 2.06 to 2.58 Å. One O lies on a 4-fold site of N, with 4 Ga at 1.99 to 2.06 Å. Those two atoms are 3.81 Å apart. Its largest moments, in μB, are 0.39 on Ga and 0.12 on F.", "energy_eV": {"HSE06": -607.946}, "of_which_Kumagai_Oba_correction_eV": 0.635}, {"method": "HSE06", "charge": 1, "stable_for_fermi_levels_eV": [2.04, 3.2], "net_spin_μB": 0, "structure": "One F lies 0.91 Å from a 4-fold site of N, with 3 Ga at 1.91 to 2.45 Å. One O lies on a 4-fold site of N, with 4 Ga at 1.95 to 2.11 Å. Those two atoms are 4.27 Å apart.", "energy_eV": {"HSE06": -606.08}, "of_which_Kumagai_Oba_correction_eV": 0.153, "nearest_atoms": ["F 0.00 1.40 1.61", "O 0.00 -1.40 -1.61", "Ga -1.86 1.75 1.89", "Ga 1.86 1.74 1.90", "Ga 0.00 -1.24 -3.56", "Ga -1.66 -2.20 -0.84", "Ga 1.66 -2.20 -0.84", "Ga 0.00 0.48 -0.65", "Ga 0.00 -1.17 1.51", "N -1.64 3.47 1.13", "N 1.64 3.46 1.12", "N -1.64 1.58 3.77", "N 1.64 1.58 3.78"], "next_state_found": {"method": "HSE06", "higher_by_eV": {"HSE06": 0.04}, "net_spin_μB": 0, "structure": "One F lies 0.97 Å from a 4-fold site of N, with 3 Ga at 1.95 to 2.08 Å. One O lies on a 4-fold site of N, with 4 Ga at 1.96 to 2.17 Å. Those two atoms are 4.27 Å apart."}}, {"method": "HSE06", "charge": 0, "stable_for_fermi_levels_eV": null, "net_spin_μB": 1, "structure": "One F lies between the sites, with 4 Ga at 1.97 to 2.49 Å, 1 O at 2.39 Å and 1 N at 2.49 Å. One O lies 0.32 Å from a 4-fold site of N, with 3 Ga at 1.88 to 1.94 Å and 1 F at 2.39 Å. A 4-fold site of N is empty, 1.33 Å from the F and 3.48 Å from the O. Those two atoms are 2.39 Å apart. Of the host's other atoms, these have drawn together: Ga–Ga from 3.18 to 2.47 Å. Its largest moments, in μB, are 0.31 on Ga and 0.13 on Ga.", "energy_eV": {"HSE06": -602.506}, "of_which_Kumagai_Oba_correction_eV": 0}, {"method": "HSE06", "charge": -1, "stable_for_fermi_levels_eV": null, "net_spin_μB": 0, "structure": "One O lies 0.62 Å from a 4-fold site of N, with 3 Ga at 1.85 to 1.93 Å and 1 F at 2.31 Å. One F lies between the sites, with 3 Ga at 1.85 to 2.11 Å and 1 O at 2.31 Å. A 4-fold site of N is empty, 3.73 Å from the O and 1.83 Å from the F. Those two atoms are 2.31 Å apart. Of the host's other atoms, these have drawn together: Ga–Ga from 3.18 to 2.43 Å.", "energy_eV": {"HSE06": -599.432}, "of_which_Kumagai_Oba_correction_eV": 0.158}], "search": {"charges_tried": [-3, -2, -1, 0, 1, 2, 3, 4, 5], "r2SCAN_relaxations_in_the_small_cell": 489, "r2SCAN_relaxations_in_the_main_cell": 48, "HSE06_relaxations": 20}, "host_crystal": {"lattice": "relaxed in r²SCAN", "primitive_cell_Å": ["3.1830 0.0000 0.0000", "-1.5915 2.7566 0.0000", "0.0000 0.0000 5.1833"], "atoms_Å": ["Ga 0.0000 1.8377 0.0001", "Ga 1.5915 0.9189 2.5917", "N 0.0000 1.8377 1.9530", "N 1.5915 0.9189 4.5447"], "static_permittivity_in_r2SCAN_xx_yy_zz": [9.6, 9.6, 10.6], "supercells": {"small": {"atoms": 72, "nearest_image_Å": 9.9}, "main": {"atoms": 156, "nearest_image_Å": 12.6, "matrix": [[3, -1, 1], [-2, -3, 2], [1, -2, -2]], "k_point": [0.23, 0.27, 0.25]}, "large": {"atoms": 312, "nearest_image_Å": 16.4}}}, "run_times": ["search of many r²SCAN relaxations, four at a time, in the small cell, 13 runs (72 atoms): 540 to 1,884 s each on 16 vCPUs (AMD EPYC).", "r²SCAN relaxation, in the main cell, 53 runs: 49 to 285 s each on 8 vCPUs (AMD EPYC, Intel Xeon).", "HSE06 band edges, in the primitive cell (4 atoms): 11 s on 32 vCPUs (AMD EPYC).", "r²SCAN band edges, in the primitive cell, 2 runs (4 atoms): 6 to 9 s each on 32 vCPUs (AMD EPYC).", "HSE06 relaxation, in the main cell, 21 runs: 6 to 15 s each on one H100.", "r²SCAN relaxation, in the large cell: 58 s on 32 vCPUs (AMD EPYC).", "r²SCAN relaxation, in the large cell, 3 runs: 5 to 7 s each on one H100."]}